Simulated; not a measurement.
{"formula": "La2Ni3PtGa4", "space_group": "P-4m2", "property": "relaxed structure and formation energy", "method": {"name": "r²SCAN", "program": "dft", "known_error": "On magnetic metals in our tests, it missed measured formation enthalpies by 0.08 eV per atom and volumes by 2% on average. Its competing phases and elements may have used any of our builds. Put on one zero, their energies agreed within 0.13 meV per atom in nine of ten, but about one magnetic run in fifty ended in another state."}, "notes": ["A learned potential took the relaxation's first steps, and DFT finished it. No distortion of lower symmetry was looked for, except any that an order of spins or orbitals brings, so the crystal may be unstable against one.", "The values with spin–orbit coupling rest on a further run, with no atom moved and the spins started along c. All the others leave it out.", "The hull is built from a list of measured and predicted phases of these elements, in the same method. Most of those were relaxed by a learned potential and then loosely by DFT, which in a few left the potential's cell as it was.", "In our tests the cohesive energies of 22 transition metals missed by 0.4 eV per atom on average, and a compound carries its elements' errors in proportion.", "The states at the Fermi level are averaged over about 0.1 eV.", "A label such as Ni1 counts that element's sites, in the structure's order.", "The formation energy is relative to double hcp La, ferromagnetic fcc Ni, fcc Pt and α-Ga.", "Our list of phases has no other structure of this formula, so none was compared."], "caution": "Some of these results are doubtful; see the notes after them.", "values": {"formation_energy_eV_per_atom": -0.686, "energy_above_hull_meV_per_atom": 32, "cohesive_energy_eV_per_atom": 4.57, "band_gap_eV": 0.0, "states_at_fermi_level_per_eV_per_atom": 0.67, "unenhanced_sommerfeld_coefficient_mJ_per_K2_per_mol_of_atoms": 1.58, "density_g_per_cm3": 8.63, "volume_Å3_per_atom": 17.85, "magnetic_order": "antiferromagnetic", "kind_of_order_is_decided_in_this_method": false, "net_moment_μB_per_formula_unit": 0.0, "formation_energy_with_spin_orbit_eV_per_atom": -0.683, "band_gap_with_spin_orbit_eV": 0.0, "states_at_fermi_level_with_spin_orbit_per_eV_per_atom": 0.67, "dimensions_of_bonding": 3, "is_polar": false, "nearest_neighbours_Å": {"Ni–Ga": 2.42, "Pt–Ga": 2.5, "La–Ni": 3.21}, "neighbours": {"La": "6 Ni (4 at 3.21 and 2 at 3.32 Å), 8 Ga (4 at 3.22 and 4 at 3.24 Å) and 2 Pt at 3.32 Å", "Ni1": "4 Ga at 2.50 Å, 4 Pt at 2.98 Å and 4 La at 3.32 Å [distorted cuboctahedron]", "Ni2": "5 Ga (1 at 2.42 and 4 at 2.46 Å) and 4 La at 3.21 Å", "Pt": "4 Ga at 2.50 Å, 4 Ni at 2.98 Å and 4 La at 3.32 Å [distorted cuboctahedron]", "Ga1 and Ga2": "4 Ni at 2.46 Å, 4 Ga at 2.98 Å and 4 La at 3.24 Å [distorted cuboctahedron]", "Ga3": "3 Ni (1 at 2.42 and 2 at 2.50 Å), 2 Pt at 2.50 Å and 4 La at 3.22 Å"}, "shortest_distances_of_other_pairs_Å": {"Ni–Ni": 3.91}, "lowest_mixture_of_other_formulas": [{"formula": "LaNi2Ga3", "space_group": "Cmcm", "share_of_atoms": 0.54, "formation_energy_eV_per_atom": -0.612, "structure_is_by_analogy": true}, {"formula": "La3Pt4Ga4", "space_group": "Immm", "share_of_atoms": 0.22, "formation_energy_eV_per_atom": -1.119, "structure_is_by_analogy": true}, {"formula": "LaNi4Ga", "space_group": "Cmmm", "share_of_atoms": 0.18, "formation_energy_eV_per_atom": -0.408, "structure_is_by_analogy": true}, {"formula": "LaPtGa", "space_group": "Pnma", "share_of_atoms": 0.06, "formation_energy_eV_per_atom": -1.123, "structure_is_from": "the Materials Project"}], "energy_above_that_mixture_meV_per_atom": 32}, "structure": {"cell": {"a": 4.207, "c": 10.082}, "sites": [["La", "2g", 0, 0.5, 0.2552], ["Ni", "1a", 0, 0, 0], ["Ni", "2g", 0, 0.5, 0.6261], ["Pt", "1b", 0.5, 0.5, 0], ["Ga", "1c", 0.5, 0.5, 0.5], ["Ga", "1d", 0, 0, 0.5], ["Ga", "2g", 0, 0.5, 0.8664]], "relaxed_in": "r²SCAN", "before_relaxation": {"source": "a calculated one from the Alexandria database", "space_group": "P-4m2", "cell": {"a": 4.219, "c": 10.23}, "sites": [["La", "2g", 0, 0.5, 0.2562], ["Ni", "1a", 0, 0, 0], ["Ni", "2g", 0, 0.5, 0.6272], ["Pt", "1b", 0.5, 0.5, 0], ["Ga", "1c", 0.5, 0.5, 0.5], ["Ga", "1d", 0, 0, 0.5], ["Ga", "2g", 0, 0.5, 0.8663]]}}, "notes_on_the_results": {"notes": ["The magnetic order is undecided, since the lowest states are too close to rank with confidence. DFT often gives a metal weak moments that the real one lacks, so this one's may not be real."]}, "run_times": {"relaxation_and_ground_state": ["The learned potential PET-OMat, first guess at the structure, which DFT may not use (10 atoms): 8 s on 4 vCPUs (AMD EPYC).", "r²SCAN single point, 7 runs (10 atoms): from 11 s (196 k-points, light settings) to 55 s (486 k-points, spin-polarised) on 4 vCPUs (AMD EPYC), summing to 3.2 min.", "r²SCAN single point, 8 runs (spin-polarised): from 18 s (20 atoms, 100 k-points, light settings) to 1.7 min (40 atoms, 64 k-points, light settings) on 16 vCPUs (AMD EPYC), summing to 5.4 min.", "r²SCAN relaxation, 5 runs (spin-polarised, 5 steps): from 23 s (10 atoms, 256 k-points) to 1.8 min (20 atoms, 288 k-points) on 16 vCPUs (AMD EPYC), summing to 4.7 min.", "r²SCAN single point (20 atoms, 128 k-points, spin-polarised, light settings): 2.1 min on 16 vCPUs (AMD EPYC).", "r²SCAN single point with band energies (20 atoms, 288 k-points, bands at 65 k-points, spin-polarised): 80 s on 16 vCPUs (AMD EPYC).", "r²SCAN single point with density of states (20 atoms, 75 k-points, 600-point k-mesh for the density of states, spin-polarised): 40 s on 16 vCPUs (AMD EPYC).", "r²SCAN+SOC single point with density of states (20 atoms, 75 k-points, 600-point k-mesh for the density of states): 88 s on 16 vCPUs (AMD EPYC).", "Together these used 4.4 vCPU-hours."]}}